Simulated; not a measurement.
{"formula": "CsBiCuF6", "space_group": "P1", "property": "magnetic ground state among collinear orders", "method": {"name": "r²SCAN", "program": "dft", "known_error": "On insulators without a U in our tests, it told rightly whether a magnet has a net moment or is an antiferromagnet in 124 of 135, missed measured ordered moments by 0.4 μB on average, and gave an order to 9 of 22 that really have none. Its competing phases and elements may have used any of our builds. Put on one zero, their energies agreed within 0.13 meV per atom in nine of ten, but about one magnetic run in fifty ended in another state."}, "notes": ["The moments are spins alone, and a site's is that within a sphere whose radius is about 0.4 of its atom's shortest bond.", "A label such as F1 counts that element's sites, in the structure's order.", "The values with spin–orbit coupling rest on a further run, with no atom moved and the spins started along c. All the others leave it out."], "caution": "Some of these results are doubtful; see the notes after them.", "values": {"magnetic_order": "ferromagnetic", "kind_of_order_is_decided_in_this_method": false, "net_moment_μB_per_formula_unit": 1.0, "magnetisation_T": 0.066, "site_moments_μB": {"Cu": 0.76, "F1": 0.07, "F2": 0.06, "F5": 0.06, "F6": 0.05}, "with_spin_orbit": {"sizes_of_spin_moments_μB": {"Cu": 0.76}, "net_spin_moment_μB_per_formula_unit": 1.0}, "without_it_on_the_same_k_points": {"sizes_of_spin_moments_μB": {"Cu": 0.76}, "net_spin_moment_μB_per_formula_unit": 1.0}, "list_of_orders": [{"order": "spins opposed in all of the Cu–Cu pairs at 5.46 Å, all at 5.78 Å and none at 6.04 Å", "energy_meV_per_magnetic_atom": -0.2}, {"order": "spins opposed in all of the Cu–Cu pairs at 5.46 Å, all at 5.78 Å and all at 6.04 Å", "energy_meV_per_magnetic_atom": -0.2}, {"order": "spins opposed in all of the Cu–Cu pairs at 5.46 Å, none at 5.78 Å and all at 6.04 Å", "energy_meV_per_magnetic_atom": -0.1}, {"order": "spins opposed in all of the Cu–Cu pairs at 5.46 Å, none at 5.78 Å and none at 6.04 Å", "energy_meV_per_magnetic_atom": -0.1}, {"order": "parallel spins", "energy_meV_per_magnetic_atom": 0}]}, "structure": {"cell": {"a": 5.459, "b": 5.782, "c": 6.037, "alpha": 89.7, "beta": 88.34, "gamma": 67.25}, "sites": [["Cs", "1a", 0, 0, 0], ["Bi", "1a", 0.6805, 0.6542, 0.4933], ["Cu", "1a", 0.3169, 0.3007, 0.4381], ["F", "1a", 0.0328, 0.2546, 0.5879], ["F", "1a", 0.0504, 0.5137, 0.2445], ["F", "1a", 0.3026, 0.66, 0.6207], ["F", "1a", 0.5108, 0.8926, 0.2258], ["F", "1a", 0.5648, 0.0693, 0.6289], ["F", "1a", 0.5884, 0.3859, 0.2883]], "relaxed_in": "r²SCAN", "starting_structure": "a calculated one from the Alexandria database"}, "ground_state": {"method": "r²SCAN", "program": "dft", "energy_above_hull_meV_per_atom": 64}, "notes_on_the_results": {"notes": ["By their coarse meshes of k-points, the list's energies can be several meV off.", "The lowest orders that were compared lie within 1 meV per magnetic atom of each other, so in this method the crystal would order only below about 10 K, if at all, unless other pairs of spins couple more strongly.", "The crystal's relaxation moved far from the starting structure.", "The magnetic order is undecided, since the lowest states are too close to rank with confidence. One of them has opposed spins and no net moment, and the values are for another.", "No state is clearly lower than this one, of those found from nine collinear starts. The list's distances and energies, per Cu, are from rougher runs with fewer k-points, on the structure relaxed from parallel spins. With the full k-points, and relaxed only where that promised a gain, the best other state lies 0.2 meV per Cu lower. That is so slight that parallel spins are shown by convention. The gap depends on the order: in r²SCAN and on the same k-points, another state, with opposed spins and no net moment, has a gap that is 0.09 eV wider. The list leaves out further states, from 0.0 up.", "Without a U, the gap in r²SCAN of a compound with moments on an open d shell can be several times too narrow."]}}